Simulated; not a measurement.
{"formula": "NiCrCl6", "space_group": "P-31m", "property": "magnetic ground state among collinear orders", "method": {"name": "r²SCAN+U+rVV10 (U = 2.4 eV on Ni and 1 eV on Cr)", "program": "dft", "known_error": "On oxides and halides with a U in our tests, it told rightly whether a magnet has a net moment or is an antiferromagnet in 158 of 184, missed measured ordered moments by 0.3 μB on average, and gave an order to 10 of 11 that really have none. Its competing phases and elements may have used any of our builds. Put on one zero, their energies agreed within 0.13 meV per atom in nine of ten, but about one magnetic run in fifty ended in another state."}, "notes": ["The moments are spins alone, and a site's is that within a sphere whose radius is about 0.4 of its atom's shortest bond.", "The polarisation is averaged over about 0.1 eV."], "caution": "Some of these results are doubtful; see the notes after them.", "structure": {"cell": {"a": 5.965, "c": 5.782}, "sites": [["Ni", "1a", 0, 0, 0], ["Cr", "1b", 0, 0, 0.5], ["Cl", "6k", 0.307, 0, 0.2514]], "relaxed_in": "r²SCAN+U+rVV10 (U = 2.4 eV on Ni and 1 eV on Cr)", "starting_structure": "a calculated one from the Alexandria database"}, "values": {"magnetic_order": "ferromagnetic", "kind_of_order_is_decided_in_this_method": false, "net_moment_μB_per_formula_unit": 4.0, "magnetisation_T": 0.26, "site_moments_μB": {"Ni": 1.41, "Cr": 2.59, "Cl": -0.04}, "spin_polarisation_at_fermi_level_percent": 98, "whole_band_gap_of_the_insulating_spin_eV": 2.63, "list_of_orders": [{"order": "parallel spins", "energy_meV_per_magnetic_atom": 0}, {"order": "spins opposed in none of the Cr–Ni pairs at 2.89 Å, none of the Ni–Ni pairs at 5.78 Å and 1/3 at 5.96 Å", "energy_meV_per_magnetic_atom": 11.0}, {"order": "spins opposed in none of the Cr–Ni pairs at 2.89 Å, none of the Ni–Ni pairs at 5.78 Å and 2/3 at 5.96 Å", "energy_meV_per_magnetic_atom": 19.4}, {"order": "spins opposed in all of the Cr–Ni pairs at 2.89 Å, none of the Ni–Ni pairs at 5.78 Å and 2/3 at 5.96 Å", "energy_meV_per_magnetic_atom": 69}, {"order": "Cr opposed to Ni (spins opposed in all of the Cr–Ni pairs at 2.89 Å, none of the Ni–Ni pairs at 5.78 Å and none at 5.96 Å)", "energy_meV_per_magnetic_atom": 77}]}, "ground_state": {"method": "r²SCAN+U+rVV10", "program": "dft", "energy_above_hull_meV_per_atom": 123}, "notes_on_the_results": {"notes": ["By their coarse meshes of k-points, the list's energies can be several meV off.", "The magnetic order is undecided, since the lowest states are too close to rank with confidence. One of them has opposed spins and no net moment, and the values are for another.", "This is the lowest state found from 19 collinear starts. The list's distances and energies, per Ni or Cr atom, are from rougher runs with fewer k-points, on the structure relaxed from parallel spins. With the two compared states relaxed and with the full k-points, the best other state lies 1.4 meV per Ni or Cr atom higher. The list leaves out further states, from +42 up.", "The best other state, which lay at +11.0 meV per Ni or Cr atom in the rougher runs, has relaxed into a structure that differs from the ground state's by a strain of up to 6.1% and shifts of up to 0.20 Å. A start with parallel spins that is relaxed from there reaches no clearly lower form.", "The Ni ions lie on a symmetry axis and, by a rough count from the net moment, may have their d level partly filled. Uniform strains that split it led to no clearly lower state, but no run started from a Jahn–Teller distortion that alternates from ion to ion. So r²SCAN+U+rVV10 could have missed a gap that needs such a distortion, or an order of the orbitals or charges.", "The electrons with a U may settle in several states, and this is the lowest that a search found in this cell.", "It is a half-metal, with its gap in the minority spin.", "The crystal comes out as a metal with its U, which suits insulators: a U favours moments, and an order of charges or orbitals that would open a gap can be missed."]}}